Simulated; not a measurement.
{"material": "amorphous SiO₂/largely crystalline HfO₂ with an oxide layer of 75% Zr and 25% Ga", "family": "dipole layers between amorphous silica and largely crystalline hafnia", "design": {"dopant": "Ga", "codopant": "Zr", "share": 75}, "added_cations_1e14_per_cm2": {"Ga": 1.81, "Zr": 5.44}, "method": "Learned potentials made this structure. NEP89 quenched the two films, and PET-MAD relaxed them, and then, with every mass set to 25 u, melted the middle of the stack at 5000 K, held it at 3200 K for 4.5 ps, cooled it to 1400 K in 9 ps and then to 100 K, and relaxed it. r²SCAN at 500 eV (PAW, Γ point, dipole correction) then relaxed it for up to 12 steps, towards 0.12 eV/Å. Atoms tagged 0 stayed where the potentials put them, and those tagged 2 moved as one body. The undoped stacks' and crystalline oxides' values were calculated beforehand in the DFT code, with the same PAW files. A threshold shift is the vacuum step of a blank, which is the same stack with a layer of HfO₂, less this stack's.", "check_against_measurements": "This method missed its check: for six elements, differences between mean shifts were 0.32 V off, where 0.25 was allowed and predicting no change gives 0.44. That supports a large change's direction, and not its size. The other quantities are unchecked. No measured shift was compared for Ga. No measured shift was compared for Zr.", "limits": "There is no silicon channel, gate metal or fixed charge, and the layer was put at the interface by hand. The potentials have no explicit long-range electrostatics. PET-MAD's energies favour large dipoles more than r²SCAN's do, so it probably exaggerates differences between layers. The slab's free faces can set its gap. The melt's height is fixed by an assumed volume for each oxide, which the added thickness mostly repeats.", "note": "This is one small glass. Its step scatters from glass to glass by 0.6 to 1.2 V, depending on the layer, so only the mean of many is a prediction. A state's shares are as the DFT code divides it among the atoms, and another division would give other shares.", "zero_of_the_shifts": "The blank only adds HfO₂ to HfO₂, which should shift nothing, yet its vacuum step lies 0.26 ± 0.05 V from that of the stack with no layer, for an unknown cause. So the zero of these shifts is unsure by about that much, and those from the blank were mostly more negative than the measured ones. This layer's mean shift is negative from the blank and positive from the stack with no layer, so the calculation doesn't show which way it moves a threshold.", "threshold_shift_of_all_cells_V": {"mean": -0.152, "standard_error": 0.068, "cells": 128, "mean_from_the_stack_with_no_layer": 0.113}, "r2SCAN": {"vacuum_step_hafnia_less_silica_eV": -0.069, "slab_gap_eV": 3.958, "highest_filled_state_shares": {"O": 0.95, "Si": 0.0, "Hf": 0.05, "Zr": 0.0, "Ga": 0.0}, "lowest_empty_state_shares": {"O": 0.44, "Si": 0.03, "Hf": 0.1, "Zr": 0.36, "Ga": 0.07}, "threshold_shift_V": -0.385, "largest_force_left_eV_per_angstrom": 0.066, "dopants": {"Ga": {"effective_coordination_number": 4.21, "oxygen_bond_angstrom": 1.911, "share_of_its_oxygens_on_Si": 0.38, "share_of_its_oxygens_on_Hf": 0.62}, "Zr": {"effective_coordination_number": 5.1, "oxygen_bond_angstrom": 2.081, "share_of_its_oxygens_on_Si": 0.44, "share_of_its_oxygens_on_Hf": 0.63}}, "Si_O_Si_bridges": 39, "oxygens_on_one_Si": 18, "O_O_bonds": 0}, "structure_from_the_learned_potentials": {"cell_angstrom": [10.5, 10.5, 29.0], "elements": "O O Si Si Si O O O Si O O Si O O Si O Si O Si Si O O O O O Si O Si O O O O Si O Si Si O O Si O O O O Si O O O O O O Si O O Si O O O O O O Si O Si O Si Si O O O Si Si O O O O O O O Hf O O Hf O Hf O Hf Hf O Hf O Hf Hf O O Hf O O O Hf O O O O O O Hf O O Hf O O Hf O O Hf O Hf O Hf O Hf Hf Hf O Hf O Hf O O O Hf O O O O O O O O O Hf O O Hf O O O O O Zr O O O Zr O Zr O Ga Zr Zr Ga Zr O O O O O", "tags": "11100011100110011011101000011110000000100010011110101111001111101011100022111121112122111221121122212221122111211111211112212211121212112211111211111111111111111111111", "positions_angstrom": [[3.024, 8.17, 10.27], [9.208, 0.811, 10.583], [0.571, 6.436, 10.938], [5.177, 0.056, 6.752], [10.236, 8.836, 7.138], [8.065, 0.122, 8.451], [5.549, 10.087, 13.052], [1.41, 10.378, 10.36], [6.798, 4.504, 15.042], [1.141, 4.42, 7.532], [4.697, 5.555, 5.572], [3.294, 2.802, 11.959], [5.728, 4.759, 13.888], [2.021, 5.082, 5.167], [1.091, 3.98, 5.966], [0.823, 7.95, 11.447], [4.79, 9.772, 16.914], [6.965, 6.523, 6.715], [9.033, 10.007, 9.599], [4.753, 4.762, 9.316], [1.114, 6.223, 9.427], [5.476, 10.496, 8.315], [7.987, 6.81, 9.081], [4.266, 1.364, 6.353], [8.49, 2.088, 6.723], [3.159, 6.142, 5.697], [2.283, 10.496, 5.382], [5.296, 10.28, 9.839], [8.562, 7.902, 14.587], [2.568, 2.307, 10.536], [0.915, 5.166, 11.906], [9.384, 10.019, 6.342], [2.674, 8.983, 5.895], [4.204, 9.258, 6.473], [2.622, 1.268, 6.366], [8.585, 3.684, 6.379], [8.774, 4.814, 7.559], [2.877, 6.382, 7.285], [2.431, 0.94, 9.611], [6.706, 0.15, 6.146], [2.934, 7.616, 5.014], [1.292, 8.655, 6.727], [7.442, 1.417, 12.722], [8.154, 0.487, 6.873], [1.854, 2.555, 5.787], [5.541, 8.748, 10.242], [3.173, 4.55, 9.094], [8.726, 9.245, 16.767], [5.445, 3.898, 10.464], [9.471, 7.399, 6.945], [5.927, 0.958, 12.291], [7.084, 4.106, 5.788], [4.874, 6.26, 9.991], [8.945, 1.196, 12.137], [6.233, 0.717, 10.714], [4.024, 10.01, 15.478], [10.009, 3.853, 5.532], [5.543, 4.683, 7.935], [2.093, 2.647, 13.11], [8.453, 8.858, 10.596], [8.132, 7.268, 10.614], [6.954, 6.868, 11.582], [1.98, 9.06, 11.169], [2.164, 1.002, 7.925], [4.482, 7.643, 10.725], [2.068, 5.464, 8.348], [4.648, 1.987, 12.398], [3.783, 0.214, 10.065], [5.283, 0.655, 17.633], [8.352, 6.4, 7.578], [6.032, 5.204, 6.462], [10.206, 9.215, 8.719], [9.39, 3.331, 22.342], [1.884, 10.192, 21.723], [9.665, 2.143, 20.201], [9.492, 6.418, 16.946], [7.348, 6.884, 18.533], [8.891, 9.134, 19.551], [3.326, 8.592, 22.172], [6.425, 5.734, 16.093], [4.486, 6.544, 18.265], [8.709, 2.678, 16.138], [9.968, 8.675, 23.986], [5.875, 3.794, 21.2], [1.914, 1.597, 23.648], [3.095, 1.555, 21.985], [0.539, 1.662, 13.986], [5.022, 5.696, 21.113], [7.858, 2.598, 19.269], [4.144, 3.374, 22.138], [8.701, 1.412, 22.137], [0.263, 9.455, 19.923], [3.536, 7.929, 20.247], [6.825, 4.748, 22.882], [5.906, 10.419, 21.125], [3.813, 3.852, 17.494], [9.78, 7.025, 22.101], [7.227, 7.738, 23.913], [5.952, 6.612, 22.961], [2.127, 6.146, 17.046], [9.895, 10.167, 21.847], [1.519, 3.547, 21.848], [1.995, 8.643, 23.802], [6.907, 2.232, 21.804], [6.173, 8.885, 16.8], [0.641, 6.918, 23.562], [1.738, 6.807, 21.863], [2.603, 1.57, 17.046], [5.79, 5.246, 11.971], [2.482, 4.979, 20.084], [1.907, 5.022, 23.871], [2.043, 3.455, 16.602], [2.982, 4.537, 15.089], [2.631, 9.432, 12.602], [7.57, 10.009, 18.305], [0.606, 5.7, 14.327], [8.734, 5.235, 22.103], [9.868, 0.134, 12.988], [0.834, 3.429, 19.927], [0.814, 7.714, 19.254], [2.486, 6.661, 19.091], [3.038, 5.168, 22.162], [0.526, 3.38, 23.542], [0.79, 3.908, 18.021], [8.397, 8.535, 22.508], [9.91, 1.415, 23.83], [4.132, 2.092, 18.585], [7.697, 4.509, 20.291], [4.508, 7.262, 12.307], [7.394, 10.328, 22.506], [5.667, 7.263, 19.823], [9.931, 5.206, 23.883], [7.432, 0.738, 19.941], [5.411, 8.383, 21.724], [7.398, 6.964, 21.398], [4.604, 1.241, 20.375], [3.956, 6.758, 23.223], [4.322, 0.016, 22.41], [8.59, 3.922, 17.837], [10.087, 5.114, 20.308], [8.92, 5.643, 18.781], [2.41, 2.11, 19.9], [5.835, 3.141, 19.23], [0.702, 10.265, 23.436], [0.74, 10.429, 18.322], [0.299, 3.034, 15.413], [8.145, 1.405, 17.614], [8.434, 4.57, 14.7], [4.11, 7.284, 15.069], [9.714, 9.51, 14.993], [9.213, 1.027, 15.187], [9.431, 6.344, 11.164], [9.722, 2.634, 12.569], [9.362, 4.712, 12.853], [7.68, 4.465, 12.076], [7.734, 7.438, 16.337], [3.496, 9.183, 17.736], [2.12, 4.844, 13.463], [4.149, 8.856, 13.764], [4.175, 5.812, 16.345], [0.63, 6.582, 15.977], [1.936, 10.069, 16.81], [6.042, 9.205, 19.453], [0.768, 8.433, 15.875], [6.791, 3.041, 15.71], [3.542, 4.429, 12.189], [1.201, 0.142, 14.971]]}, "structure_after_r2SCAN": {"cell_angstrom": [10.5, 10.5, 29.0], "elements": "O O Si Si Si O O O Si O O Si O O Si O Si O Si Si O O O O O Si O Si O O O O Si O Si Si O O Si O O O O Si O O O O O O Si O O Si O O O O O O Si O Si O Si Si O O O Si Si O O O O O O O Hf O O Hf O Hf O Hf Hf O Hf O Hf Hf O O Hf O O O Hf O O O O O O Hf O O Hf O O Hf O O Hf O Hf O Hf O Hf Hf Hf O Hf O Hf O O O Hf O O O O O O O O O Hf O O Hf O O O O O Zr O O O Zr O Zr O Ga Zr Zr Ga Zr O O O O O", "tags": "11100011100110011011101000011110000000100010011110101111001111101011100022111121112122111221121122212221122111211111211112212211121212112211111211111111111111111111111", "positions_angstrom": [[3.058, 8.123, 10.251], [9.261, 0.811, 10.547], [0.617, 6.44, 10.923], [5.177, 0.056, 6.752], [10.236, 8.836, 7.138], [8.065, 0.122, 8.451], [5.655, 10.027, 13.01], [1.445, 10.353, 10.351], [6.956, 4.468, 14.991], [1.141, 4.42, 7.532], [4.697, 5.555, 5.572], [3.399, 2.779, 11.931], [5.867, 4.685, 13.843], [2.021, 5.082, 5.167], [1.091, 3.98, 5.966], [0.877, 7.941, 11.453], [5.007, 9.747, 16.853], [6.965, 6.523, 6.715], [9.041, 10.004, 9.594], [4.758, 4.746, 9.315], [1.108, 6.253, 9.389], [5.476, 10.496, 8.315], [8.001, 6.812, 9.08], [4.266, 1.364, 6.353], [8.49, 2.088, 6.723], [3.159, 6.142, 5.697], [2.283, 10.496, 5.382], [5.324, 10.246, 9.837], [8.742, 7.864, 14.514], [2.662, 2.283, 10.51], [0.986, 5.152, 11.841], [9.384, 10.019, 6.342], [2.674, 8.983, 5.895], [4.204, 9.258, 6.473], [2.622, 1.268, 6.366], [8.585, 3.684, 6.379], [8.774, 4.814, 7.559], [2.877, 6.382, 7.285], [2.471, 0.912, 9.611], [6.706, 0.15, 6.146], [2.934, 7.616, 5.014], [1.292, 8.655, 6.727], [7.529, 1.374, 12.692], [8.154, 0.487, 6.873], [1.854, 2.555, 5.787], [5.577, 8.714, 10.223], [3.17, 4.564, 9.108], [8.926, 9.214, 16.676], [5.464, 3.854, 10.429], [9.471, 7.399, 6.945], [6.014, 0.91, 12.275], [7.084, 4.106, 5.788], [4.934, 6.24, 9.957], [9.035, 1.167, 12.112], [6.273, 0.69, 10.687], [4.204, 9.994, 15.432], [10.009, 3.853, 5.532], [5.543, 4.683, 7.935], [2.194, 2.644, 13.07], [8.471, 8.86, 10.598], [8.167, 7.266, 10.616], [7.003, 6.846, 11.59], [2.04, 9.041, 11.159], [2.164, 1.002, 7.925], [4.522, 7.606, 10.708], [2.068, 5.464, 8.348], [4.736, 1.947, 12.392], [3.803, 0.146, 10.066], [5.528, 0.628, 17.556], [8.352, 6.4, 7.578], [6.032, 5.204, 6.462], [10.206, 9.215, 8.719], [9.677, 3.35, 22.263], [2.172, 10.21, 21.644], [9.936, 2.146, 20.134], [9.708, 6.41, 16.866], [7.585, 6.88, 18.436], [9.15, 9.148, 19.459], [3.614, 8.611, 22.093], [6.598, 5.715, 16.013], [4.722, 6.53, 18.196], [8.897, 2.648, 16.082], [10.256, 8.694, 23.908], [6.153, 3.819, 21.122], [2.202, 1.615, 23.569], [3.383, 1.574, 21.906], [0.65, 1.633, 13.938], [5.304, 5.716, 21.044], [8.116, 2.589, 19.21], [4.431, 3.392, 22.059], [8.989, 1.431, 22.059], [0.506, 9.52, 19.834], [3.831, 7.943, 20.175], [7.113, 4.766, 22.804], [6.184, 10.425, 21.048], [4.021, 3.842, 17.411], [10.068, 7.044, 22.022], [7.515, 7.757, 23.834], [6.239, 6.63, 22.883], [2.34, 6.18, 17.003], [10.182, 10.185, 21.768], [1.807, 3.566, 21.77], [2.283, 8.662, 23.723], [7.213, 2.258, 21.666], [6.372, 8.849, 16.705], [0.928, 6.937, 23.483], [2.026, 6.826, 21.784], [2.864, 1.527, 16.992], [5.872, 5.194, 11.941], [2.741, 5.01, 20.0], [2.195, 5.041, 23.792], [2.254, 3.375, 16.528], [3.139, 4.51, 15.038], [2.714, 9.417, 12.576], [7.802, 9.999, 18.219], [0.775, 5.681, 14.276], [9.022, 5.254, 22.024], [9.99, 0.097, 12.916], [1.106, 3.456, 19.866], [1.104, 7.809, 19.164], [2.742, 6.707, 19.034], [3.326, 5.187, 22.084], [0.814, 3.399, 23.464], [1.039, 3.881, 17.947], [8.685, 8.553, 22.429], [10.198, 1.434, 23.751], [4.394, 2.084, 18.513], [7.966, 4.52, 20.203], [4.543, 7.215, 12.279], [7.682, 10.347, 22.427], [5.925, 7.275, 19.747], [10.218, 5.224, 23.804], [7.691, 0.726, 19.849], [5.699, 8.402, 21.646], [7.683, 6.982, 21.313], [4.878, 1.241, 20.29], [4.244, 6.777, 23.144], [4.61, 0.034, 22.331], [8.835, 3.908, 17.756], [10.357, 5.141, 20.213], [9.152, 5.625, 18.704], [2.679, 2.127, 19.828], [6.094, 3.142, 19.151], [0.99, 10.284, 23.357], [0.931, 10.487, 18.213], [0.469, 2.997, 15.376], [8.388, 1.389, 17.548], [8.571, 4.57, 14.598], [4.263, 7.26, 15.018], [9.89, 9.467, 14.916], [9.361, 1.007, 15.087], [9.48, 6.36, 11.144], [9.814, 2.602, 12.515], [9.451, 4.671, 12.759], [7.773, 4.421, 11.965], [7.924, 7.398, 16.269], [3.71, 9.179, 17.688], [2.238, 4.816, 13.433], [4.239, 8.813, 13.742], [4.354, 5.775, 16.31], [0.847, 6.57, 15.921], [2.147, 10.05, 16.741], [6.288, 9.21, 19.369], [0.977, 8.414, 15.769], [6.974, 3.017, 15.675], [3.648, 4.405, 12.16], [1.374, 0.154, 14.922]]}, "run_times": ["melt and quench of 2 cells with the learned potential PET-MAD, 64 runs (167 atoms): 3,161 to 8,061 s each on 4 vCPUs (AMD EPYC).", "r²SCAN relaxation, 128 runs (167 atoms): 102 to 1,540 s each on 16 vCPUs (AMD EPYC, Intel Xeon).", "HSE06 single point, 4 runs (167 atoms): 429 to 644 s each on 16 vCPUs (AMD EPYC)."]}